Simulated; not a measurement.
{"formula": "Ag3CuIn4Te8", "space_group": "P-4", "property": "vacancy", "of": {"defect": "Te vacancy", "site": ["Te", "4h", 0.2424, 0.2506, 0.1276], "charge": 0}, "method": {"name": "r²SCAN+rVV10 supercell, relaxed in a fixed cell", "program": "dft", "known_error": "In 25 pure metals the vacancy's energy was 0.3 eV from the measured one on average and up to 1.1 eV off, and five vacancies other than O's in compounds with a gap were 0.2 to 1.1 eV too low; no alloy or metallic compound was checked, and of magnetic compounds only two oxides, whose O vacancies were 0.3 and 0.9 eV too high."}, "notes": ["It is in a supercell of 64 atoms that repeats every 12.8 Å.", "In the compound the chemical potential of Te is at most its element's, and wherever it is lower, the vacancy costs less by as much.", "Only the neutral defect was calculated, though in a crystal with a gap a charged one may cost less.", "An element's sites are numbered in the order in which the structure lists them.", "The values leave out spin–orbit coupling.", "The remaining notes are on the crystal's structure and ground state.", "The ground state's two gaps alone don't show whether spin–orbit coupling has inverted the bands.", "r²SCAN+rVV10 puts Cu's and Ag's filled d levels too high, so such a compound's gap is typically 0.6 to 1.1 eV too narrow, and can close.", "With spin–orbit coupling a gap in r²SCAN+rVV10 is usually too narrow, unless the bands are inverted, so it needn't be nearer the real one than the gap without."], "structure": {"cell": {"a": 6.39, "c": 12.734}, "sites": [["Ag", "1a", 0, 0, 0], ["Ag", "2g", 0, 0.5, 0.2578], ["Cu", "1d", 0.5, 0.5, 0.5], ["In", "1b", 0, 0, 0.5], ["In", "1c", 0.5, 0.5, 0], ["In", "2g", 0, 0.5, 0.7464], ["Te", "4h", 0.2424, 0.2506, 0.1276], ["Te", "4h", 0.2641, 0.7336, 0.3834]], "relaxed_in": "r²SCAN+rVV10", "starting_structure": "a calculated one from the Materials Project"}, "values": {"formation_energy_with_its_atom_put_in_its_element_eV": 2.01, "the_same_with_no_atom_moved_eV": 3.17, "element_as": "trigonal Te (space group P3_121)", "change_of_net_moment_muB": 0.0}, "ground_state": {"method": "r²SCAN+rVV10", "program": "dft", "energy_above_hull_meV_per_atom": 5, "magnetic_order": "none"}, "notes_on_the_results": {"notes": ["Of the sites that DFT relaxed, the cheapest is Te1.", "Relaxing moves the nearest atoms: 2 Ag by 1.04 to 1.21 Å inwards; 2 In by 0.60 Å inwards on average. The distances that shorten by 0.4 Å or more, to under 3.6 Å, are 1 Ag–Ag from 4.58 to 2.81 Å, 3 Ag–In from 4.53 to 3.02 Å and 1 Ag–In from 4.58 to 3.27 Å.", "The crystal's gap in r²SCAN+rVV10 is 0.50 eV, and the vacancy leaves 2.0 empty states in it, about 0.3 eV above the valence band. Its filled levels lie in the valence band or near it, so any electrons that it frees lie that low, which doesn't rule out a deep donor.", "A learned potential (PET-OMat) gave DFT its first guesses. It also pushed the atoms around this vacancy to look for other minima, and the lowest that it reached in that way led DFT to the form that counts. Such a search can miss a still lower one. Also relaxed: Te2, 0.12 eV higher (its largest move is In's 0.76 Å and its shortest new contact is In–In at 3.05 Å); Te1 from its first guess, 0.18 eV higher (its largest move is In's 0.77 Å and its shortest new contact is In–In at 3.11 Å)."]}, "run_times": {"this_property": ["The learned potential PET-OMat, relaxations of a supercell with a vacancy (63 atoms, 2 defect positions): 70 s on 16 vCPUs (AMD EPYC).", "r²SCAN+rVV10 relaxation in a fixed cell, 7 runs (9 k-points): from 2.2 min (63 atoms, 5 steps) to 5.4 min (63 atoms, 7 steps) on 16 vCPUs, summing to 28 min.", "r²SCAN+rVV10 single point, 16 runs (63 atoms): from 1.7 min (9 k-points) to 5.0 min (9 k-points, spin-polarised) on 16 vCPUs (Intel Xeon), summing to 47 min.", "r²SCAN+rVV10 single point (16 atoms, 36 k-points): 23 s on 4 vCPUs (Intel Xeon).", "Together these used 20 vCPU-hours.", "Its runs, timed or not, include those on the perfect crystal, but not any shared ones behind its element's energy."]}}